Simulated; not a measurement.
{"formula": "Ca2SiO4", "space_group": "P2_1/c", "property": "core-level binding energy in X-ray photoemission", "of": {"line": "Ca 2p3/2"}, "method": {"name": "HSE06 without the valence electrons' spin–orbit coupling, with a core electron taken out of one atom in a supercell of 56 atoms, and the valence electrons relaxed (ΔSCF)", "program": "dft", "known_error": "In our tests without moments, this calculation in HSE06 missed 25 measured lines of B to Ti by 0.45 eV on average, mostly on the low side."}, "notes": ["The hole leaves the supercell charged. The DFT code adds 0.75 eV for its periodic images, with the electrons' permittivity of 3.1 that it gives in r²SCAN.", "Counted from the valence band's top, an energy tells as much of that top as of the atom's charge, and a spectrum that is counted from the Fermi level would lie higher.", "The sites of Ca are numbered as the structure lists them, and a value without a site is the mean over its atoms.", "The energies are the calculation's own, with no measured line to set their scale. In the supercell, the DFT code's search for a lower state of the electrons was off. Satellites, vibrations and surfaces are left out.", "The remaining notes are on the crystal's structure and ground state.", "A real form can lie above another if it is made at high pressure or temperature. DFT can also misrank two forms, as r²SCAN puts rutile above anatase, and hcp Co above bcc.", "The gap in r²SCAN is typically 20 to 30% too narrow, by our tests."], "values": {"binding_energy_from_the_valence_band_top_eV": 343.15, "binding_energy_from_the_valence_band_top_by_site_eV": {"Ca1": 343.07, "Ca2": 343.23}, "counted_from": "the valence band's top"}, "structure": {"cell": {"a": 5.505, "b": 6.738, "c": 10.387, "beta": 117.03}, "sites": [["Ca", "4e", 0.017, 0.0023, 0.2985], ["Ca", "4e", 0.2952, 0.6562, 0.5688], ["Si", "4e", 0.3494, 0.2184, 0.5817], ["O", "4e", 0.1499, 0.1679, 0.1375], ["O", "4e", 0.2752, 0.1704, 0.9271], ["O", "4e", 0.2755, 0.5138, 0.0583], ["O", "4e", 0.3287, 0.7501, 0.3066]], "relaxed_in": "r²SCAN", "starting_structure": "a measured one from the Crystallography Open Database"}, "ground_state": {"method": "r²SCAN", "program": "dft", "energy_above_hull_meV_per_atom": 14, "magnetic_order": "none"}, "notes_on_the_results": {"notes": ["The same calculation in plain r²SCAN gives a mean of 346.40 eV. Part of that difference is the core's own, and alike in all of the element's crystals.", "The remaining notes are on the crystal's structure and ground state.", "The crystal lies 14 meV per atom above another structure of this formula, a measured one (COD 9014595) in space group Pnma."]}, "run_times": {"this_property": ["HSE06 single point (28 atoms, 16 k-points): 15 s on 16 vCPUs (AMD EPYC).", "r²SCAN DFPT permittivity and Born charges with their ground state (28 atoms, 30 k-points, 30-point k-mesh for the density and further k-points of its own for the field's response): 10 s on 16 vCPUs (AMD EPYC).", "pydefect, image-charge correction: 2 s on 4 vCPUs (AMD EPYC).", "HSE06 ΔSCF core-level binding energy from a ground state and a spin-polarised core-hole run, 2 runs (56 atoms, 8 k-points): 15 to 16 min each on 16 vCPUs (AMD EPYC).", "r²SCAN single point (28 atoms, 16 k-points): 6 s on 4 vCPUs (Intel Xeon).", "r²SCAN ΔSCF core-level binding energy from a ground state and a spin-polarised core-hole run, 2 runs (56 atoms, 8 k-points): 26 to 27 s each on 16 vCPUs (AMD EPYC).", "Together these used 8.6 vCPU-hours."]}}